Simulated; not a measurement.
{"step": "SiHCH3* → SiCH3* + H*", "face": "Ni(111)", "about": "Part of a network of reactions for the thermal atomic layer deposition of Ni on itself. The slab was cut from the crystal at rev-vdW-DF2's lattice (a = 3.497 Å), and is 6.1 Å thick, with its lowest 50% of atoms held. It's a magnet in rev-vdW-DF2, with up to 0.7 μB on an atom, and the learned potentials that proposed its structures take no spin. In rev-vdW-DF2's tests of this slab with Cl, CO and an adatom, a finer k-mesh than the energies' moved an energy of adsorption by up to 0.01 eV (0.8%), a wider cell (where the site was the same) by 0.007 eV (0.4%), and more held layers by 0.01 eV (0.6%), where the percentages are of those energies' mean size. r²SCAN+rVV10 makes the clean slab a stronger magnet than rev-vdW-DF2 does (0.81 μB an atom against 0.65), and can stand apart on it: counted from CH₄ and H₂, it puts a C atom 0.48 eV higher, against at most 0.13 on the pure metals without spin.", "method": "Plane-wave PAW DFT in our DFT code. rev-vdW-DF2 made the structures and vibrations, from starts that learned potentials proposed, and r²SCAN+rVV10, optB88-vdW and RPBE are single points on those structures. optB88-vdW is close kin to rev-vdW-DF2, so their agreement shows little, and RPBE has no dispersion, so it binds large fragments too weakly. A star marks what is adsorbed. Each fragment is alone in its cell on a clean face, where a film that grows is crowded and rough. Energies are electronic, with no zero-point energy unless they say so. The slab is Ni64, with its lowest 32 atoms held, in a cell of 0.85 nm² by 22.5 Å, with a dipole correction. Its k-mesh is 2×2 shifted for structures and 3×3 shifted for energies, which are extrapolated from a Gaussian smearing of 0.2 eV. Each energy had a search for lower electronic states. rev-vdW-DF2's also tested for a magnet, and the other methods have spin only where it found one. Wavenumbers are with the slab held still, so by the reduced mass the stretch of a bond to one of its atoms is too low, by up to about half where that atom is much the lighter. Reactants and products are each at their lowest found, and apart, from runs that aren't among those timed here. Atoms count as bonded within 1.22 times the sum of their covalent radii plus 0.1 Å, and hollows of different stacking aren't told apart.", "search": "The learned potential PET-MAD began 18 scans and 40 guesses with the bonds half made, and refined the lowest, which it also tried at 24 other places. Another learned potential climbed from 32 copies of the lowest tops. DFT tried 1 of the lowest paths, and a lower one may exist. Moves between sites and conformers are taken to be faster than the step. One calculator jumped between all these structures, which is the likely cause of any warning on its trajectory's energy.", "known_errors": ["Against 15 barriers of small molecules on Ru, Rh, Ir and NiAl, derived from measurements (three are those of functionals that match molecular beams, one of them RPBE), the mean absolute error was 0.41 eV (46% of the mean size) in rev-vdW-DF2, 0.50 (55%) in r²SCAN+rVV10, 0.35 (39%) in optB88-vdW and 0.16 (18%) in RPBE. On average rev-vdW-DF2 put the 7 from the gas 0.56 eV (77%) too low, the 5 splittings on the surface 0.29 eV (31%) too low and the 3 recombinations 0.28 eV (22%) too high. In rev-vdW-DF2, 29 differences between them of over 0.2 eV (0.87 on average) were 58% off, and 86% had the right sign. So rev-vdW-DF2 missed our pass mark (0.2 eV and 25%, with differences under 50% off and 85% right in sign). RPBE met it. Trends between faces are barely tested. No measured case had a halogen, a precursor or a large ligand, or was on Mo or a silicide.", "A random 162 steps were searched again on PET-MAD alone, about three times as hard and from another seed. In rev-vdW-DF2 its top was over 0.1 eV lower (about 14% of a typical barrier) in 24, and that much higher in 11. Only 10 of the lower ones were converged saddles that lead to the products, and those were at most 0.5 eV lower.", "As a test of the program alone, VASP made r²SCAN+rVV10 single points on the same structures for 1099 steps of smaller fragments without spin. Its barriers differed from our DFT code's by a mean 0.004 eV (0.6% of their mean size), and by at most 0.03."], "outcome": "In DFT a rough band between a minimum of the reactants and one of the products showed no saddle above both, so the top is the highest minimum on it.", "top_above_the_reactants_eV": {"rev-vdW-DF2": 0.0, "r²SCAN+rVV10": 0.0, "optB88-vdW": 0.0, "RPBE": 0.01, "range": "0.01 eV, of values near zero (0.00 eV without RPBE)"}, "reaction_energy_eV": {"rev-vdW-DF2": -0.36, "r²SCAN+rVV10": -0.29, "optB88-vdW": -0.35, "RPBE": -0.32, "range": "0.07 eV, 21% of their mean size (0.07 eV without RPBE)", "signs": "agree"}, "rates": {"about": "By transition-state theory, at kT/h over the highest in free energy of the top and the two sides, with no tunnelling, diffusion or count of equivalent paths. Where two fragments meet, a constant is per site, and is to be multiplied by both coverages. The adsorbate's atoms vibrate harmonically on a rigid slab, with imaginary modes and those under 50 cm⁻¹ raised to that, which understates the entropy of what is loosely bound.", "°C": [200, 300, 400], "forward": "In every method its free energy only falls, so it's at the theory's ceiling of kT/h, about 1e13 per s.", "backward": {"rev-vdW-DF2_zero_point_change_to_the_top_eV": -0.04, "rev-vdW-DF2_prefactor_over_the_top_at_300_°C_per_s": "6.7e+13", "log10_rate_constant_per_s": {"rev-vdW-DF2": [9.0, 9.8, 10.4], "r²SCAN+rVV10": [9.8, 10.5, 10.9], "optB88-vdW": [9.1, 9.9, 10.4], "RPBE": [9.4, 10.1, 10.6], "range": [0.8, 0.7, 0.5], "range_without_RPBE": [0.8, 0.7, 0.5]}}}, "in_rev-vdW-DF2": {"apart": {"SiHCH3*": "Si to 3 Ni; H to 1 Ni", "SiCH3*": "Si to 3 Ni", "H*": "H to 3 Ni"}, "along_the_path": {"before": {"eV_against_the_top_on_the_structures_mesh": 0.0, "parting_Si5–H6_Å": 1.98, "bonded": "Si to 3 Ni; H to 1 Ni"}, "top": {"eV_against_the_top_on_the_structures_mesh": 0.0, "parting_Si5–H6_Å": 1.98, "bonded": "Si to 3 Ni; H to 1 Ni"}, "after": {"eV_against_the_top_on_the_structures_mesh": -0.36, "parting_Si5–H6_Å": 3.09, "bonded": "Si to 3 Ni; H to 3 Ni"}}, "at_the_top": {"bonds_to_the_slab_Å": {"Si5–Ni(s)": [2.18, 2.19, 2.19], "H6–Ni(s)": [1.51]}, "own_bonds_Å": {"C1–H2": 1.1, "C1–H3": 1.1, "C1–H4": 1.1, "C1–Si5": 1.87}, "bader_charge_e": 0.57, "bader_charges_e": {"C1": -0.74, "H2": 0.04, "H3": 0.04, "H4": 0.04, "Si5": 1.4, "H6": -0.22}, "work_function_eV": {"clean": 5.33, "with_it": 4.53}, "d_band_centre_of_the_bonded_atoms_when_clean_eV": -1.46, "moment_of_the_cell_μB": {"clean": 41.45, "with_it": 39.92}, "largest_move_of_a_slab_atom_Å": 0.11, "wavenumbers_cm-1": "299i 90 98 123 196 208 228 309 717 723 747 1216 1389 1392 1775 2944 3026 3033", "structure_Å": "C1 0.00 0.00 3.51; H2 0.88 0.52 3.91; H3 -0.91 0.53 3.82; H4 -0.02 -1.02 3.91; Si5 0.08 -0.04 1.64; H6 1.79 -1.03 1.51; Ni(s) -1.20 -0.79 0.02; Ni(s) 1.39 -0.80 0.07; Ni(s) 0.09 1.44 0.02"}}, "doubts": ["Some of these results are doubtful; see the notes after them."], "notes_on_the_results": {"doubts": ["The top has an imaginary mode, of 299i cm⁻¹, so a lower structure may lie near."]}, "run_times": ["a search for a fragment's poses with the learned potential PET-MAD (70 atoms): 240 s on 16 vCPUs (AMD EPYC).", "a search for a step's saddles with the learned potential PET-MAD (70 atoms): 780 s on 16 vCPUs (AMD EPYC).", "rev-vdW-DF2 search for a saddle and its ends in our DFT code, with the learned potential PET-MAD choosing the steps (70 atoms): 924 s on 16 vCPUs (AMD EPYC).", "rev-vdW-DF2 relaxation of a slab in our DFT code (64 atoms): 78 s on 16 vCPUs (AMD EPYC).", "rev-vdW-DF2 single point on a slab in our DFT code, with a search for lower electronic states, 3 runs (64 to 70 atoms): 145 to 183 s each on 16 vCPUs (AMD EPYC, Intel Xeon).", "r²SCAN+rVV10 single point on a slab in our DFT code, with a search for lower electronic states, 2 runs (64 to 70 atoms): 466 to 550 s each on 16 vCPUs (AMD EPYC, Intel Xeon).", "optB88-vdW single point on a slab in our DFT code, with a search for lower electronic states, 2 runs (64 to 70 atoms): 158 to 213 s each on 16 vCPUs (AMD EPYC).", "RPBE single point on a slab in our DFT code, with a search for lower electronic states, 2 runs (64 to 70 atoms): 185 to 316 s each on 16 vCPUs (Intel Xeon).", "searches for saddles and their ends with a learned potential, and not DFT (70 atoms): 11 s on one shared H100.", "rev-vdW-DF2 force constants of an adsorbate by finite differences in our DFT code (70 atoms): 1,989 s on 16 vCPUs (Intel Xeon)."]}